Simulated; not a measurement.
{"formula": "BaMg2P2", "space_group": "I4/mmm", "property": "relaxed structure and formation energy", "method": {"name": "r²SCAN", "program": "dft", "known_error": "On compounds other than oxides and halides in our tests, it missed measured formation enthalpies by 0.06 eV per atom and volumes by 1.6% on average. Its competing phases and elements may have used any of our builds. Put on one zero, their energies agreed within 0.13 meV per atom in nine of ten, but about one magnetic run in fifty ended in another state."}, "notes": ["A learned potential took the relaxation's first steps, and DFT finished it. No distortion of lower symmetry was looked for, except any that an order of spins or orbitals brings, so the crystal may be unstable against one.", "The hull is built from a list of measured and predicted phases of these elements, in the same method. Most of those were relaxed by a learned potential and then loosely by DFT, which in a few left the potential's cell as it was.", "The formation energy is relative to bcc Ba, hcp Mg and black P (measured enthalpies usually start from red P or else from white P, which lies higher)."], "structure": {"cell": {"a": 4.238, "c": 13.441}, "sites": [["Ba", "2a", 0, 0, 0], ["Mg", "4d", 0, 0.5, 0.25], ["P", "4e", 0, 0, 0.3596]], "relaxed_in": "r²SCAN", "before_relaxation": {"source": "a calculated one from the Alexandria database", "space_group": "I4/mmm", "cell": {"a": 4.256, "c": 13.456}, "sites": [["Ba", "2a", 0, 0, 0], ["Mg", "4d", 0, 0.5, 0.25], ["P", "4e", 0, 0, 0.361]]}}, "values": {"formation_energy_eV_per_atom": -1.1, "energy_above_hull_meV_per_atom": 31, "cohesive_energy_eV_per_atom": 3.55, "band_gap_eV": 1.06, "gap_is_direct": false, "least_direct_gap_eV": 1.64, "density_g_per_cm3": 3.41, "volume_Å3_per_atom": 24.14, "magnetic_order": "none", "dimensions_of_bonding": 3, "is_polar": false, "nearest_neighbours_Å": {"Mg–P": 2.58, "Ba–P": 3.54}, "neighbours": {"Ba": "8 P at 3.54 Å [BaP₈ cube]", "Mg": "4 P at 2.58 Å [MgP₄ tetrahedron]", "P": "4 Mg at 2.58 Å and 4 Ba at 3.54 Å"}, "shortest_distances_of_other_pairs_Å": {"Mg–Mg": 3.0, "Ba–Mg": 3.97}, "lowest_mixture_of_other_formulas": [{"formula": "Mg3P2", "space_group": "Ia-3", "share_of_atoms": 0.5, "formation_energy_eV_per_atom": -0.824, "structure_is_from": "the Materials Project"}, {"formula": "Ba2MgP2", "space_group": "Ibam", "share_of_atoms": 0.5, "formation_energy_eV_per_atom": -1.205, "structure_is_from": "our own calculations"}], "energy_above_that_mixture_meV_per_atom": -86}, "notes_on_the_results": {"notes": ["Through its 8 P, Ba shares faces with 4 Ba, edges with 4 Ba and 8 Mg, and corners with 16 Mg. Through its 4 P, Mg shares edges with 4 Ba and 4 Mg, and corners with 8 Ba and 4 Mg (Mg–P–Mg 110°).", "The crystal lies 31 meV per atom above another structure of this formula, one from the Materials Project in space group P-3m1. That structure has a formation energy of −1.131 eV per atom and 25.1 Å³ per atom, and is listed with 5 atoms in its primitive cell. On its own mesh of k-points, that structure's gap is 1.6 eV in r²SCAN. The Materials Project or the COD lists a sample in that space group.", "The relaxed crystal is itself among the listed phases, one built by analogy with a form of BaZn₂P₂.", "No moments survive from a start with parallel spins.", "The band gap is indirect, from a point near k = (0.2, 0.2, 0) to the zone-boundary point k = (0, 0, 1). The least direct gap lies at Γ. Here k is in the reciprocal axes of the conventional cell.", "At its size, the gap in r²SCAN is typically 20 to 40% too narrow, by our tests, and can be under half the real one."]}, "run_times": {"relaxation_and_ground_state": ["The learned potential PET-MAD, first guess at the structure, which DFT may not use (5 atoms): 12 s on 4 vCPUs (AMD EPYC).", "r²SCAN single point, 2 runs (5 atoms): 7 s (72 k-points, spin-polarised) and 10 s (400 k-points) on 4 vCPUs (AMD EPYC).", "r²SCAN relaxation (5 atoms, 72 k-points, 4 steps): 7 s on 4 vCPUs (AMD EPYC).", "r²SCAN single point with band energies, 2 runs (5 atoms, 72 k-points): 6 s (bands at 13 k-points) and 11 s (bands at 54 k-points) on 4 vCPUs (AMD EPYC).", "Together these used 3.5 vCPU-minutes."]}}